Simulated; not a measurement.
{"series": "surface segregation, as the face changes (dopant: Ga; crystal: Si; cover: Cl)", "what_changes": "the face", "about": "These values are gathered from the members' own records, and the series may have further members that aren't given here. A pair of members is compared in the methods that have both. The methods disagree on it if two put it in opposite orders, each by more than any stated margin, and it's otherwise too close to tell if one is within that margin. Signs are counted likewise. A percentage is null where the mean size is within the margin. Agreement between methods doesn't show that they're right.", "quantities": [{"quantity": "the segregation energy from a deep layer to the lowest site in the outermost layer of the atoms that it replaces, with any cover left in place, in eV", "methods_and_checks": ["Plane-wave PAW DFT on slabs in the DFT code, with no zero-point terms. The structures were relaxed with r²SCAN+rVV10, and any other method is a single point on those. This sort of step missed our check against measurements. Against 6 measured segregation enthalpies on Si(001) and Ge(001), r²SCAN+rVV10 was off by 0.29 eV on average (53% of their mean size), and too low in 4. On the same structures the error was 0.30 eV (53%) in HSE06-D3(BJ), 0.26 eV (47%) in rev-vdW-DF2, 0.28 eV (51%) in RPBE. Of 9 differences over 0.3 eV between those cases, r²SCAN+rVV10 had the right sign in 8, and was off by 0.39 eV (72%) on average. The references are all one laboratory's, from growth that may not have reached equilibrium, and no compound was checked. RPBE has no dispersion term, so can put a state that dispersion binds, as it does a large adsorbed molecule, far too high. The methods' agreement is therefore also counted without it. "], "members": [{"member": "(001)-2×1", "note": "The program warned of one of its states in HSE06-D3(BJ).", "r²SCAN+rVV10": -0.07, "HSE06-D3(BJ)": -0.12, "rev-vdW-DF2": -0.1, "RPBE": -0.19}, {"member": "(110)", "r²SCAN+rVV10": 0.1, "HSE06-D3(BJ)": 0.07, "rev-vdW-DF2": 0.07, "RPBE": 0.1}], "agreement": {"margin": 0.03, "all methods but RPBE": {"on_each_member's_sign": {"agree": 2, "disagree": 0}, "on_each_pair's_order": {"agree": 1, "disagree": 0}}, "all methods": {"on_each_member's_sign": {"agree": 2, "disagree": 0}, "on_each_pair's_order": {"agree": 1, "disagree": 0}}, "HSE06-D3(BJ) against r²SCAN+rVV10": {"on_each_member's_sign": {"agree": 2, "disagree": 0}, "on_each_pair's_order": {"agree": 1, "disagree": 0}, "mean_difference": -0.04, "mean_absolute_difference_as_percent_of_the_mean_size": 47.1, "mean_absolute_difference_in_changes_between_members_as_percent_of_their_mean_size": 11.8}, "rev-vdW-DF2 against r²SCAN+rVV10": {"on_each_member's_sign": {"agree": 2, "disagree": 0}, "on_each_pair's_order": {"agree": 1, "disagree": 0}, "mean_difference": -0.03, "mean_absolute_difference_as_percent_of_the_mean_size": 35.3, "mean_absolute_difference_in_changes_between_members_as_percent_of_their_mean_size": 0.0}, "RPBE against r²SCAN+rVV10": {"on_each_member's_sign": {"agree": 2, "disagree": 0}, "on_each_pair's_order": {"agree": 1, "disagree": 0}, "mean_difference": -0.06, "mean_absolute_difference_as_percent_of_the_mean_size": 70.6, "mean_absolute_difference_in_changes_between_members_as_percent_of_their_mean_size": 70.6}}}, {"quantity": "the segregation energy from a deep layer to the lowest site in the second outermost layer of the atoms that it replaces, with any cover left in place, in eV", "methods_and_checks": ["Plane-wave PAW DFT on slabs in the DFT code, with no zero-point terms. The structures were relaxed with r²SCAN+rVV10, and any other method is a single point on those. This sort of step missed our check against measurements. Against 6 measured segregation enthalpies on Si(001) and Ge(001), r²SCAN+rVV10 was off by 0.29 eV on average (53% of their mean size), and too low in 4. On the same structures the error was 0.30 eV (53%) in HSE06-D3(BJ), 0.26 eV (47%) in rev-vdW-DF2, 0.28 eV (51%) in RPBE. Of 9 differences over 0.3 eV between those cases, r²SCAN+rVV10 had the right sign in 8, and was off by 0.39 eV (72%) on average. The references are all one laboratory's, from growth that may not have reached equilibrium, and no compound was checked. RPBE has no dispersion term, so can put a state that dispersion binds, as it does a large adsorbed molecule, far too high. The methods' agreement is therefore also counted without it. "], "members": [{"member": "(001)-2×1", "note": "The program warned of one of its states in HSE06-D3(BJ).", "r²SCAN+rVV10": 0.04, "HSE06-D3(BJ)": 0.02, "rev-vdW-DF2": 0.0, "RPBE": -0.05}, {"member": "(110)", "note": "The program warned of one of its states in HSE06-D3(BJ).", "r²SCAN+rVV10": 0.02, "HSE06-D3(BJ)": 0.1, "rev-vdW-DF2": -0.01, "RPBE": 0.05}], "agreement": {"margin": 0.03, "all methods but RPBE": {"on_each_member's_sign": {"agree": 0, "disagree": 0, "too_close_to_tell": 2}, "on_each_pair's_order": {"agree": 0, "disagree": 0, "too_close_to_tell": 1}}, "all methods": {"on_each_member's_sign": {"agree": 0, "disagree": 1, "too_close_to_tell": 1}, "on_each_pair's_order": {"agree": 0, "disagree": 0, "too_close_to_tell": 1}}, "HSE06-D3(BJ) against r²SCAN+rVV10": {"on_each_member's_sign": {"agree": 0, "disagree": 0, "too_close_to_tell": 2}, "on_each_pair's_order": {"agree": 0, "disagree": 0, "too_close_to_tell": 1}, "mean_difference": 0.03, "mean_absolute_difference_as_percent_of_the_mean_size": null, "mean_absolute_difference_in_changes_between_members_as_percent_of_their_mean_size": null}, "rev-vdW-DF2 against r²SCAN+rVV10": {"on_each_member's_sign": {"agree": 0, "disagree": 0, "too_close_to_tell": 2}, "on_each_pair's_order": {"agree": 0, "disagree": 0, "too_close_to_tell": 1}, "mean_difference": -0.035, "mean_absolute_difference_as_percent_of_the_mean_size": null, "mean_absolute_difference_in_changes_between_members_as_percent_of_their_mean_size": null}, "RPBE against r²SCAN+rVV10": {"on_each_member's_sign": {"agree": 0, "disagree": 1, "too_close_to_tell": 1}, "on_each_pair's_order": {"agree": 0, "disagree": 0, "too_close_to_tell": 1}, "mean_difference": -0.03, "mean_absolute_difference_as_percent_of_the_mean_size": null, "mean_absolute_difference_in_changes_between_members_as_percent_of_their_mean_size": null}}}, {"quantity": "the segregation energy from a deep layer to a bare top site, whose covering atom goes to the gas as half a molecule, in eV", "methods_and_checks": ["Plane-wave PAW DFT on slabs in the DFT code, with no zero-point terms. The structures were relaxed with r²SCAN+rVV10, and any other method is a single point on those. This sort of step missed our check against measurements. Against 6 measured segregation enthalpies on Si(001) and Ge(001), r²SCAN+rVV10 was off by 0.29 eV on average (53% of their mean size), and too low in 4. On the same structures the error was 0.30 eV (53%) in HSE06-D3(BJ), 0.26 eV (47%) in rev-vdW-DF2, 0.28 eV (51%) in RPBE. Of 9 differences over 0.3 eV between those cases, r²SCAN+rVV10 had the right sign in 8, and was off by 0.39 eV (72%) on average. The references are all one laboratory's, from growth that may not have reached equilibrium, and no compound was checked. RPBE has no dispersion term, so can put a state that dispersion binds, as it does a large adsorbed molecule, far too high. The methods' agreement is therefore also counted without it. "], "members": [{"member": "(001)-2×1", "note": "The program warned of one of its states in HSE06-D3(BJ).", "r²SCAN+rVV10": 1.55, "HSE06-D3(BJ)": 1.29, "rev-vdW-DF2": 1.42, "RPBE": 1.04}, {"member": "(110)", "r²SCAN+rVV10": 1.12, "HSE06-D3(BJ)": 0.88, "rev-vdW-DF2": 0.98, "RPBE": 0.4}], "agreement": {"margin": 0.03, "all methods but RPBE": {"on_each_member's_sign": {"agree": 2, "disagree": 0}, "on_each_pair's_order": {"agree": 1, "disagree": 0}}, "all methods": {"on_each_member's_sign": {"agree": 2, "disagree": 0}, "on_each_pair's_order": {"agree": 1, "disagree": 0}}, "HSE06-D3(BJ) against r²SCAN+rVV10": {"on_each_member's_sign": {"agree": 2, "disagree": 0}, "on_each_pair's_order": {"agree": 1, "disagree": 0}, "mean_difference": -0.25, "mean_absolute_difference_as_percent_of_the_mean_size": 18.7, "mean_absolute_difference_in_changes_between_members_as_percent_of_their_mean_size": 4.7}, "rev-vdW-DF2 against r²SCAN+rVV10": {"on_each_member's_sign": {"agree": 2, "disagree": 0}, "on_each_pair's_order": {"agree": 1, "disagree": 0}, "mean_difference": -0.135, "mean_absolute_difference_as_percent_of_the_mean_size": 10.1, "mean_absolute_difference_in_changes_between_members_as_percent_of_their_mean_size": 2.3}, "RPBE against r²SCAN+rVV10": {"on_each_member's_sign": {"agree": 2, "disagree": 0}, "on_each_pair's_order": {"agree": 1, "disagree": 0}, "mean_difference": -0.615, "mean_absolute_difference_as_percent_of_the_mean_size": 46.1, "mean_absolute_difference_in_changes_between_members_as_percent_of_their_mean_size": 48.8}}}]}